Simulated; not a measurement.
{"formula": "YHf2Pt2", "space_group": "I4/mmm", "property": "relaxed structure and formation energy", "method": {"name": "r²SCAN", "program": "dft", "known_error": "On alloys and other crystals with few anions or none in our tests, it missed measured formation enthalpies by 0.05 eV per atom and volumes by 1.5% on average. Its competing phases and elements may have used any of our builds. Put on one zero, their energies agreed within 0.13 meV per atom in nine of ten, but about one magnetic run in fifty ended in another state."}, "notes": ["A learned potential took the relaxation's first steps, and DFT finished it. No distortion of lower symmetry was looked for, except any that an order of spins or orbitals brings, so the crystal may be unstable against one.", "The values with spin–orbit coupling rest on a further run, with no atom moved. All the others leave it out.", "The hull is built from a list of measured and predicted phases of these elements, in the same method. Most of those were relaxed by a learned potential and then loosely by DFT, which in a few left the potential's cell as it was.", "In our tests the cohesive energies of 22 transition metals missed by 0.4 eV per atom on average, and a compound carries its elements' errors in proportion.", "The states at the Fermi level are averaged over about 0.1 eV.", "The formation energy is relative to hcp Y (ferromagnetic in r²SCAN, unlike the real metal; the moments lower that metal by about 40 meV per Y atom), hcp Hf and fcc Pt.", "Our list of phases has no other structure of this formula, so none was compared."], "values": {"formation_energy_eV_per_atom": -0.987, "energy_above_hull_meV_per_atom": 86, "cohesive_energy_eV_per_atom": 6.63, "band_gap_eV": 0.0, "states_at_fermi_level_per_eV_per_atom": 0.65, "unenhanced_sommerfeld_coefficient_mJ_per_K2_per_mol_of_atoms": 1.54, "density_g_per_cm3": 12.46, "volume_Å3_per_atom": 22.28, "magnetic_order": "none", "formation_energy_with_spin_orbit_eV_per_atom": -0.994, "band_gap_with_spin_orbit_eV": 0.0, "states_at_fermi_level_with_spin_orbit_per_eV_per_atom": 0.68, "dimensions_of_bonding": 3, "is_polar": false, "nearest_neighbours_Å": {"Pt–Pt": 2.61, "Hf–Pt": 2.67, "Y–Pt": 3.47}, "neighbours": {"Y": "8 Pt at 3.47 Å and 8 Hf at 3.53 Å", "Hf": "4 Pt at 2.67 Å, 4 Hf at 3.21 Å and 4 Y at 3.53 Å [distorted cuboctahedron]", "Pt": "1 Pt at 2.61 Å, 4 Hf at 2.67 Å and 4 Y at 3.47 Å"}, "lowest_mixture_of_other_formulas": [{"formula": "YHfPt", "space_group": "Pnma", "share_of_atoms": 0.6, "formation_energy_eV_per_atom": -0.974, "structure_is_by_analogy": true}, {"formula": "HfPt", "space_group": "Cmcm", "share_of_atoms": 0.4, "formation_energy_eV_per_atom": -1.221, "structure_is_from": "the Materials Project"}], "energy_above_that_mixture_meV_per_atom": 86}, "structure": {"cell": {"a": 4.544, "c": 10.788}, "sites": [["Y", "2a", 0, 0, 0], ["Hf", "4d", 0, 0.5, 0.25], ["Pt", "4e", 0, 0, 0.3791]], "relaxed_in": "r²SCAN", "before_relaxation": {"source": "a calculated one from the Alexandria database", "space_group": "I4/mmm", "cell": {"a": 4.564, "c": 10.808}, "sites": [["Y", "2a", 0, 0, 0], ["Hf", "4d", 0, 0.5, 0.25], ["Pt", "4e", 0, 0, 0.3785]]}}, "notes_on_the_results": {"notes": ["No lower state came from starting with parallel or opposed spins."]}, "run_times": {"relaxation_and_ground_state": ["The learned potential PET-MAD, first guess at the structure, which DFT may not use (5 atoms): 17 s on 4 vCPUs (AMD EPYC).", "r²SCAN single point, 8 runs: from 7 s (5 atoms, 288 k-points, light settings) to 25 s (10 atoms, 144 k-points, spin-polarised, light settings) on 4 vCPUs (AMD EPYC), summing to 1.7 min.", "r²SCAN single point (10 atoms, 144 k-points, spin-polarised, light settings): 20 s on 16 vCPUs (Intel Xeon).", "r²SCAN relaxation (5 atoms, 400 k-points, 5 steps): 11 s on 4 vCPUs (AMD EPYC).", "r²SCAN single point with band energies (5 atoms, 400 k-points, bands at 184 k-points): 20 s on 4 vCPUs (AMD EPYC).", "r²SCAN single point with density of states (5 atoms, 243 k-points, 1,944-point k-mesh for the density of states): 16 s on 4 vCPUs (AMD EPYC).", "r²SCAN+SOC single point with density of states (5 atoms, 243 k-points, 1,944-point k-mesh for the density of states): 19 s on 16 vCPUs (AMD EPYC).", "Together these used 21 vCPU-minutes."]}}